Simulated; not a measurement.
{"formula": "Rh2InGa", "space_group": "P4/mmm", "property": "Bader charges", "method": {"name": "r²SCAN, with Bader's analysis of the density", "program": "our DFT code", "known_error": "In our tests on over 100 crystals, our DFT code's and VASP's mean charges of an element differed by 0.01 e in the median, and by about 0.3 e at most, in perchlorates, where our DFT code's match a calculation with all the electrons."}, "notes": ["A Bader charge is not an oxidation state: in a salt it's usually smaller, and in an alloy it also counts how the atoms share the space.", "Our own script averages the atoms' charges, and gives any maximum of the density on a bond between two like atoms of a non-metal or metalloid to those atoms.", "Electrons between the atoms, as in an electride, count as an atom's unless the density has a maximum there."], "caution": "The crystal's structure or ground state is in some doubt; see the notes after the results.", "values": {"mean_charges_e": {"Rh": -0.67, "In": 0.77, "Ga": 0.57}, "mean_basin_volumes_Å3": {"Rh": 17.2, "In": 13.7, "Ga": 12.2}}, "structure": {"cell": {"a": 4.309, "c": 3.246}, "sites": [["Rh", "2e", 0, 0.5, 0.5], ["In", "1a", 0, 0, 0], ["Ga", "1c", 0.5, 0.5, 0]], "relaxed_in": "r²SCAN", "starting_structure": "a calculated one from the Alexandria database"}, "ground_state": {"method": "r²SCAN", "program": "our DFT code", "energy_above_hull_meV_per_atom": 69, "magnetic_order": "none"}, "notes_on_the_results": {"notes": ["The remaining notes are on the crystal's structure and ground state.", "Another structure of this formula, one from Alexandria in space group P4/mmm too but with its atoms arranged differently, lies 60 meV per atom below the crystal."]}, "run_times": {"this_property": ["Our DFT code, r²SCAN single point with Bader charges (4 atoms, 3,388 k-points): 25 s on 4 vCPUs (Intel Xeon)."]}}